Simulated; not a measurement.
{"formula": "SrRhCu2", "space_group": "Pmmn", "property": "electric field gradients and quadrupole couplings", "method": {"name": "r²SCAN", "program": "dft", "known_error": "In our tests on 74 crystals, 83 quadrupole couplings of various elements lay typically 10% from the measured ones, and within 25% four times in five, though small ones can be far off."}, "notes": ["The gradients are for atoms at rest. Vzz is the tensor's principal value of largest size. A coupling is the size of eQVzz/h, for the isotope's tabulated quadrupole moment Q (Stone, IAEA, INDC(NDS)-0833, 2021)."], "caution": "Some of these results are doubtful; see the notes after them.", "values": {"sites": {"Sr": {"Vzz_1e21_V_per_m2": -7.0, "asymmetry": 0.35, "isotope": "87Sr", "quadrupole_coupling_size_MHz": 51.6, "highest_NQR_line_MHz": 8.51}, "Rh": {"Vzz_1e21_V_per_m2": 2.05, "asymmetry": 0.64}, "Cu": {"Vzz_1e21_V_per_m2": 4.44, "asymmetry": 0.16, "Vzz_axis": "at 79° to its shortest bond (to Rh)", "isotope": "63Cu", "quadrupole_coupling_size_MHz": 23.6, "highest_NQR_line_MHz": 11.9}}}, "structure": {"origin_choice": 2, "cell": {"a": 4.22, "b": 6.75, "c": 5.577}, "sites": [["Sr", "2a", 0.25, 0.25, 0.113], ["Rh", "2b", 0.25, 0.75, 0.3564], ["Cu", "4e", 0.25, 0.0594, 0.5985]], "relaxed_in": "r²SCAN", "starting_structure": "a calculated one from the Alexandria database"}, "ground_state": {"method": "r²SCAN", "program": "dft", "energy_above_hull_meV_per_atom": 53, "magnetic_order": "none"}, "notes_on_the_results": {"notes": ["By Löwdin's projections, Cu's d orbitals hold 9.73 electrons, and dxy + dx²−y² − (dxz + dyz)/2 − dz² is −0.06, with z along the axis of Vzz. These counts move charge from anions to cations, so they compare only between sites with like neighbours, and to about 0.03 electron. A positive imbalance makes Vzz more positive, but uneven p orbitals, which aren't counted, often outweigh it.", "At Sr and Rh, a coarser mesh of k-points may change the gradient by up to a quarter, or by 0.04 × 10²¹ V/m² where it is small.", "The remaining notes are on the crystal's structure and ground state.", "Another structure of this formula, one from Alexandria in space group R-3m, lies 13 meV per atom below the crystal."]}, "run_times": {"this_property": ["r²SCAN single point with electric field gradients, 2 runs (8 atoms): 16 s (1,232 k-points) and 42 s (2,464 k-points) on 16 vCPUs (Intel Xeon).", "r²SCAN single point (8 atoms, 588 k-points): 76 s on 4 vCPUs (Intel Xeon).", "Together these used 21 vCPU-minutes."]}}